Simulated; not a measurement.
{"formula": "GaSnMoO6", "space_group": "P4_2nm", "property": "magnetic ground state among collinear orders", "method": {"name": "r²SCAN+U (U = 2.7 eV on Mo)", "program": "dft", "known_error": "On oxides and halides with a U in our tests, it told rightly whether a magnet has a net moment or is an antiferromagnet in 158 of 184, missed measured ordered moments by 0.3 μB on average, and gave an order to 10 of 11 that really have none. Its competing phases and elements may have used one too. Put on one zero, their energies agreed within 0.13 meV per atom in nine of ten, but about one magnetic run in fifty ended in another state."}, "notes": ["The moments are spins alone, and a site's is that within a sphere whose radius is about 0.4 of its atom's shortest bond. That holds only a third to three quarters of a 4d or 5d ion's spin.", "The values with spin–orbit coupling rest on a further run, with no atom moved and the spins started along c. All the others leave it out.", "The gap in r²SCAN+U may be too narrow, but a U on Mo or W can also open a gap in a crystal that is really a metal.", "A U can give moments to a compound with one d electron that really has none, as it does the metal SrVO₃, and VO₂, whose ions really pair."], "caution": "Some of these results are doubtful; see the notes after them.", "structure": {"cell": {"a": 4.612, "c": 9.358}, "sites": [["Ga", "2a", 0, 0, 0], ["Sn", "2a", 0, 0, 0.334], ["Mo", "2a", 0, 0, 0.6672], ["O", "4c", 0.1885, 0.1885, 0.8338], ["O", "4c", 0.1989, 0.1989, 0.5057], ["O", "4c", 0.2032, 0.2032, 0.163]], "relaxed_in": "r²SCAN+U (U = 2.7 eV on Mo)", "starting_structure": "a calculated one from the Alexandria database"}, "values": {"magnetic_order": "antiferromagnetic", "kind_of_order_is_decided_in_this_method": true, "net_moment_μB_per_formula_unit": 0.0, "site_moments_μB": {"Mo": [0.57, -0.57]}, "with_spin_orbit": {"sizes_of_spin_moments_μB": {"Mo": 0.57}}, "without_it_on_the_same_k_points": {"sizes_of_spin_moments_μB": {"Mo": 0.57}}, "list_of_orders": [{"order": "the ground state's order (spins opposed in none of the Mo–Mo pairs at 4.61 Å and all at 5.70 Å)", "energy_meV_per_magnetic_atom": -13.1}, {"order": "spins opposed in all of the Mo–Mo pairs at 4.61 Å and half at 5.70 Å", "energy_meV_per_magnetic_atom": -8.6}, {"order": "spins opposed in half of the Mo–Mo pairs at 4.61 Å and half at 5.70 Å", "energy_meV_per_magnetic_atom": -6.8}, {"order": "spins opposed in none of the Mo–Mo pairs at 4.61 Å and half at 5.70 Å", "energy_meV_per_magnetic_atom": -6.8}, {"order": "parallel spins", "energy_meV_per_magnetic_atom": 0}]}, "ground_state": {"method": "r²SCAN+U", "program": "dft", "energy_above_hull_meV_per_atom": 14}, "notes_on_the_results": {"notes": ["By their coarse meshes of k-points, the list's energies can be several meV off.", "Spins are parallel out to 4.61 Å, and opposed in all of the Mo–Mo pairs at 5.70 Å and in none at 6.52 Å. The spins form alternating (001) layers, 4.7 Å apart.", "This is the lowest state found from eight collinear starts. The list's distances and energies, per Mo, are from rougher runs with fewer k-points, on the structure relaxed from parallel spins. With the full k-points, and relaxed only where that promised a gain, this state lies 13.1 meV per Mo below parallel spins. Relaxing this order promised next to no gain, so its structure is the one to which the parallel start relaxed. The list leaves out the state without moments, which lies at +738.", "The electrons with a U may settle in several states, and this is the lowest that a search found in this cell."]}}